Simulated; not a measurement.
{"material": "amorphous Sb₃₃Te₅₄Se₁₃", "family": "selector and phase-change alloys", "design": {"base": "Te", "second": "Se", "second_percent": 13, "third": "Sb", "third_percent": 33, "fourth": null, "fourth_percent": 0}, "nominal_atomic_percent": {"Sb": 33.0, "Se": 13.0, "Te": 54.0}, "method": "One cell of this glass, which learned potentials quenched from the melt and DFT then relaxed. One cell's values scatter about the glass's. The melts were cooled under a load, which was chosen to bring six trial glasses near their measured densities. So fast a quench leaves more disorder than a real glass has, and the composition may really crystallise or unmix. VASP then calculated the cells in r²SCAN+rVV10 at one k-point, without spin. A cell counts as relaxed if no force is over 0.15 eV/Å. A learned potential proposes how the ions follow a strain or a field, and directions in which it slides are pinned. That can leave one cell's modulus a fifth too high. The moduli are Voigt's averages, an upper bound. Neighbours are counted within 0.4 Å of the sum of their covalent radii but not across four-membered rings, and their means are over the atoms. The mean bond length averages each kind of bond's median. The formation energy is from the elements' crystals and molecules, whose runs had their own cutoff and k-meshes, with no correction. The electrons' responses are plain r²SCAN's. The spectrum is of independent electrons on a finer mesh, with the empty bands raised by HSE06's shift. Tauc's line is fitted where α is 100,000 to 400,000 per cm. The index is at 1550 nm, from that spectrum alone. The index leaves out the defects' absorption, below the Tauc gap or under 0.25 eV in r²SCAN. A nearly gapless cell's index can be a fifth from the others'.", "check_against_measurements": {"summary": "Against measurements on chalcogenide films and glasses, this method's mean error, and its root-mean-square error in a change, were: density 3% low and 4% (32 cases, and 1 with no value); Young's modulus 14% low and 20% (32 cases); index 7% high and 11% (18 cases); dielectric constant κ 4% high and 24% (8 cases, and 2 with no value); Tauc gap 22% low and 29% (27 cases). Over amorphous materials of all sorts, they were 1% high and 2% for 50 bond lengths, and 1% high and 13% for 53 coordination numbers. Between like materials the Tauc gap did no better than predicting no change. There were too few cases to judge dielectric constant κ. No formation energy or thermal conductivity was compared.", "properties": {"density": {"bar": "met", "least_change_taken_as_resolved": "10%"}, "Young's modulus": {"bar": "missed, with an error in a change of 20%, against a bar of 13% and 44% for predicting no change", "least_change_taken_as_resolved": "22%"}, "refractive index": {"bar": "missed, with an error in a change of 11%, against a bar of 3.5% and 22% for predicting no change", "least_change_taken_as_resolved": "13%"}, "mean bond length": {"bar": "missed, with an error in a change of 2.7% among films, against a bar of 2% and 22% for predicting no change", "least_change_taken_as_resolved": "4%"}, "mean coordination number": {"bar": "missed, with an error in a change of 13% (15% among films), against a bar of 10% and 69% for predicting no change", "least_change_taken_as_resolved": "17%"}}, "failed": {"Tauc gap, between like materials": "an error in a change of 29%, against a bar of 9% and 24% for predicting no change"}}, "atoms_in_the_cell": {"Sb": 32, "Se": 13, "Te": 53}, "density_g_per_cm3": 5.779, "youngs_modulus_gpa": 19.394, "mean_coordination": 2.571, "mean_bond_length_angstrom": 2.845, "formation_energy_ev_per_atom": -0.03, "refractive_index": 4.89, "tauc_gap_ev": 0.643, "bulk_modulus_gpa": 18.096, "shear_modulus_gpa": 7.339, "hse06_gap_between_levels_at_gamma_ev": 0.544, "failures": ["It gave no response to a field. Its gap in r²SCAN is under 0.25 eV, which is too narrow for a finite field."], "structure_from_the_learned_potential": {"cubic_cell_side_angstrom": 14.832, "positions_angstrom": {"Sb": [[9.35, 5.582, 6.674], [3.526, 12.763, 11.719], [6.426, 1.277, 0.452], [14.135, 5.342, 12.854], [8.22, 14.716, 7.008], [2.71, 5.063, 1.553], [6.918, 10.907, 12.926], [13.607, 9.028, 10.43], [6.437, 3.207, 5.106], [13.971, 9.715, 4.848], [10.109, 0.052, 14.339], [10.241, 8.171, 12.84], [2.989, 9.05, 7.45], [13.943, 13.34, 8.175], [6.755, 14.45, 10.631], [10.402, 11.906, 4.253], [1.113, 10.144, 13.589], [7.82, 7.309, 1.354], [2.338, 0.502, 8.699], [10.558, 4.739, 0.88], [3.284, 12.685, 5.296], [7.312, 3.023, 9.065], [14.054, 5.856, 5.804], [14.073, 7.354, 1.708], [3.795, 9.83, 1.964], [10.086, 11.555, 10.116], [9.315, 1.421, 3.096], [5.545, 6.311, 7.623], [6.185, 9.087, 4.65], [13.37, 2.52, 7.328], [4.688, 6.939, 13.479], [0.955, 13.287, 1.772]], "Se": [[14.703, 0.614, 9.614], [11.177, 1.808, 1.157], [10.438, 7.482, 0.963], [3.202, 6.709, 6.41], [5.883, 14.73, 8.17], [3.524, 0.452, 11.128], [1.454, 9.919, 10.823], [7.346, 6.942, 13.632], [2.792, 10.149, 5.049], [12.48, 7.69, 4.064], [6.779, 6.102, 5.317], [4.681, 6.69, 1.532], [8.754, 2.727, 6.925]], "Te": [[12.92, 13.266, 1.141], [3.646, 3.634, 4.112], [8.23, 5.711, 9.338], [0.466, 13.31, 4.707], [14.089, 1.413, 13.867], [1.131, 12.98, 13.337], [4.89, 3.309, 7.554], [13.091, 3.206, 4.474], [5.253, 4.132, 12.127], [8.512, 13.841, 1.659], [9.495, 14.662, 9.835], [5.522, 13.228, 13.82], [1.037, 3.958, 7.273], [12.112, 10.814, 2.099], [14.557, 6.267, 10.17], [8.184, 1.76, 13.153], [6.057, 9.232, 7.478], [6.488, 11.665, 10.186], [13.391, 4.643, 1.115], [0.937, 10.263, 1.822], [12.989, 8.718, 13.272], [0.822, 1.246, 5.729], [12.023, 11.013, 6.421], [12.839, 12.275, 10.636], [2.185, 12.538, 8.481], [3.531, 1.276, 2.66], [4.123, 2.701, 14.268], [9.021, 8.906, 4.192], [6.488, 0.385, 4.57], [10.568, 4.348, 3.953], [11.502, 14.77, 7.0], [5.345, 8.027, 10.825], [9.885, 5.148, 12.644], [0.913, 3.056, 12.267], [6.445, 11.962, 4.742], [11.99, 1.178, 11.953], [1.371, 6.775, 14.243], [10.595, 8.517, 9.992], [8.396, 11.841, 6.773], [12.028, 5.263, 7.853], [0.88, 1.531, 1.731], [3.981, 9.826, 13.934], [7.233, 10.035, 1.381], [1.315, 6.691, 3.513], [11.769, 3.776, 11.057], [11.919, 14.467, 4.258], [2.527, 7.409, 10.548], [9.746, 11.577, 12.942], [14.74, 8.436, 7.307], [4.183, 12.668, 2.446], [3.086, 4.389, 10.406], [7.467, 3.443, 1.979], [9.9, 8.382, 6.763]]}}, "structure_relaxed_by_dft": {"cubic_cell_side_angstrom": 14.974, "positions_angstrom": {"Sb": [[9.568, 5.61, 6.908], [3.721, 12.815, 12.008], [6.129, 1.362, 0.75], [14.29, 5.361, 12.977], [8.382, 14.955, 7.321], [2.829, 5.107, 1.495], [7.014, 10.958, 12.906], [13.75, 9.063, 10.513], [6.316, 3.455, 5.247], [13.989, 9.897, 4.621], [9.936, 0.148, 14.733], [10.4, 8.427, 12.745], [2.777, 9.039, 7.435], [14.175, 13.262, 8.237], [6.913, 14.725, 10.96], [10.278, 12.125, 4.283], [1.149, 10.164, 13.721], [7.828, 7.346, 1.258], [2.401, 0.306, 8.855], [10.601, 4.974, 0.56], [3.088, 12.76, 5.384], [7.381, 3.221, 9.276], [14.152, 5.89, 5.794], [14.223, 7.344, 1.639], [4.106, 9.755, 1.851], [10.197, 11.681, 10.105], [9.266, 1.579, 3.309], [5.618, 6.544, 7.727], [6.215, 9.444, 4.775], [13.534, 2.428, 7.438], [4.947, 6.861, 13.235], [1.092, 13.099, 1.701]], "Se": [[14.877, 0.387, 9.692], [11.114, 1.834, 1.361], [10.476, 7.598, 0.825], [3.303, 6.779, 6.334], [6.071, 0.192, 8.497], [3.574, 0.344, 11.235], [1.326, 9.98, 10.935], [7.518, 7.03, 13.653], [2.912, 10.188, 5.075], [12.663, 7.722, 3.977], [6.984, 6.056, 5.471], [4.774, 6.779, 1.484], [8.845, 3.006, 7.037]], "Te": [[13.254, 13.121, 0.833], [3.586, 3.657, 4.305], [8.178, 5.911, 9.495], [0.351, 13.278, 4.663], [14.16, 1.448, 14.124], [1.244, 13.037, 13.474], [4.887, 3.496, 7.817], [13.01, 3.264, 4.642], [5.42, 4.177, 11.946], [8.389, 14.112, 1.908], [9.656, 14.899, 10.098], [5.793, 13.337, 13.967], [1.061, 3.906, 7.159], [12.084, 11.017, 2.174], [14.784, 6.237, 10.257], [8.018, 1.993, 13.657], [6.369, 9.351, 7.523], [6.585, 11.969, 10.257], [13.347, 4.66, 1.095], [1.086, 10.234, 1.823], [13.131, 8.849, 13.339], [0.686, 1.25, 5.751], [11.993, 11.028, 6.358], [13.002, 12.232, 10.682], [2.265, 12.495, 8.493], [3.872, 1.062, 3.302], [3.873, 2.636, 14.385], [8.994, 9.045, 4.083], [6.56, 0.493, 4.948], [10.529, 4.475, 4.143], [11.682, 14.797, 7.223], [5.366, 8.283, 10.803], [10.21, 5.262, 12.574], [0.783, 2.961, 12.41], [6.433, 12.288, 4.812], [12.016, 1.132, 12.275], [1.42, 6.729, 14.364], [10.571, 8.725, 9.918], [8.366, 12.114, 6.971], [12.203, 5.414, 8.043], [1.924, 1.464, 1.236], [4.011, 9.858, 13.977], [7.273, 10.108, 1.35], [1.271, 6.649, 3.469], [11.925, 3.571, 11.052], [11.761, 14.637, 4.457], [2.522, 7.456, 10.56], [9.878, 11.606, 12.967], [14.857, 8.619, 7.252], [4.253, 12.673, 2.562], [3.173, 4.414, 10.349], [7.29, 3.543, 2.244], [10.297, 8.487, 6.477]]}}, "run_times": ["melt and quench on a learned NEP in LAMMPS, and an anneal on PET-MAD-S 1.6, 6 runs (98 to 102 atoms): 1,110 to 2,302 s each on 4 vCPUs (AMD EPYC).", "r²SCAN+rVV10 relaxation in VASP, 5 runs (98 to 102 atoms): 1,089 to 2,637 s each on 16 vCPUs (AMD EPYC).", "a step, with no result, 3 runs: 88 to 138 s each on 16 vCPUs (AMD EPYC).", "r²SCAN+rVV10 elastic constants in VASP, 5 runs (98 to 102 atoms): 1,737 to 2,365 s each on 16 vCPUs (AMD EPYC).", "HSE06 levels in VASP, 3 runs (98 to 102 atoms): 173 to 290 s each on 16 vCPUs (AMD EPYC, Intel Xeon).", "r²SCAN optical spectrum in VASP, 3 runs (98 to 102 atoms): 706 to 1,020 s each on 16 vCPUs (AMD EPYC)."]}